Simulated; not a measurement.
{"formula": "MgGeAs2", "space_group": "I-42d", "property": "point defect", "of": {"defect": "Sb on Ge's site"}, "method": {"name": "r²SCAN supercell at one k-point, searched from several starting structures in PBEsol, corrected for its size, and set against HSE06's band edges, with the energies of the states that are stable or nearly so from a larger supercell of 96 atoms", "program": "VASP 6.6.1, with our DFT code for the band edges and the permittivity, and pydefect 0.10.1 for the correction", "known_error": "Twenty donors' levels were 0.15 eV from measured ones on average, but the seven deeper than 0.1 eV were 0.4 off and the worst 1.4; formation energies were 0.5 eV off for Schottky and Frenkel pairs, nearly all in halides, and a like calculation of neutral oxygen vacancies was 0.8 eV off; those tests had no larger supercell."}, "notes": ["Charges from +1 to −1 were calculated, in a supercell of 48 atoms whose images lie 10.9 Å apart. There, at one mean-value k-point, away from Γ, VASP relaxed nine defect structures with PBEsol, and then, with r²SCAN, the best at each charge that the defect held. A relaxation stops, often at its first step in the second functional, once it is predicted to gain under 4 meV more in the first or 8 meV in the second, and that gain is counted. One that runs out of steps may have up to 50 meV left. The size correction (after Kumagai and Oba) uses a static permittivity of 11.9 to 12.5 by axis.", "Only the nearest neighbours are listed, so longer bonds may be left out.", "The remaining notes are on the crystal's structure and ground state.", "The gap in r²SCAN is typically 20 to 30% too narrow, by our tests."], "caution": "Some of these results are doubtful; see the notes after them.", "values": {"host_band_gap_eV": 1.51, "stable_charges": [1, 0], "transition_levels": [{"charges": "+1/0", "above_valence_band_eV": 1.23, "below_conduction_band_eV": 0.28}], "formation_energy_with_fermi_level_at_valence_band_top_eV": {"+1": 0.01, "0": 1.24, "-1": 2.85}, "formation_energy_with_fermi_level_in_mid_gap_eV": 0.77, "growth_for_these_energies": {"favours_the_defect": "most", "chemical_potentials_from_elements_at_0_K_eV": {"Sb": 0.0, "Ge": -0.05}, "in_equilibrium_with": ["the phases into which the crystal would decompose, in its place", "elemental Sb", "solid GeAs₂ from the Materials Project", "solid Mg₃As₂ from the Materials Project"]}, "unpaired_electrons": {"+1": 0, "0": 1}, "capture_of_a_carrier": {"charge_before": 0, "captures": "hole", "zero_phonon_line_eV": 1.23, "relaxation_energy_eV": 0.31, "mean_phonon_energy_meV": 19, "huang_rhys_factor": 16.4, "classical_barrier_to_nonradiative_capture_eV": 0.68, "emission_peak_if_radiative_eV": 0.92, "emission_width_at_300_K_eV": 0.3}}, "structure": {"cell": {"a": 5.962, "c": 11.097}, "sites": [["Mg", "4a", 0, 0, 0], ["Ge", "4b", 0, 0, 0.5], ["As", "8d", 0.2752, 0.25, 0.125]], "relaxed_in": "r²SCAN", "starting_structure": "a calculated one from the Materials Project"}, "ground_state": {"method": "r²SCAN", "program": "our DFT code", "energy_above_hull_meV_per_atom": 8, "magnetic_order": "none"}, "notes_on_the_results": {"notes": ["Aligned by the mean electrostatic potential, HSE06's valence-band top lies 0.18 eV below r²SCAN's, and its conduction-band bottom 0.11 eV above r²SCAN's, whose gap is 1.21 eV with the supercell's settings. Unless it is said below, a deep level stays put while those edges move, so its depth changes by that edge's shift.", "With r²SCAN, VASP also relaxed the states that are stable or nearly so in a larger supercell, of 96 atoms whose images lie 13.8 Å apart, and corrected them likewise. That changed their energies by −0.02 eV at +1, −0.03 eV at 0 and +0.15 eV at −1. The results include those changes, while the structures, the relaxation that follows a capture and any other state's energy are the first cell's. Counting from the valence-band top, the first cell alone gave (+1/0) at 1.24 eV; (0/−1) at 1.43 eV.", "No negative state was found to be stable in the gap (though the crossing (0/−1) lies only 0.10 eV inside the conduction band).", "At a charge of +1, it has 4 As at 2.60 Å, where Ge had 4 As at 2.44 Å. At a charge of 0, with one unpaired electron and 62% of the atoms' spin on two As and one Sb, it has 4 As at 2.64 to 2.73 Å, where Ge had 4 As at 2.44 Å.", "These energies put the crystal 8 meV per atom above its competing phases of other formulas, which is within the functional's error, so it is taken as level with them, which narrows the chemical potentials' range or fixes them.", "At a charge of 0 the defect can capture a hole from the valence-band top, which frees 1.23 eV. The atoms then move, by 4.8 amu^½ Å in mass-weighted distance, and give 0.31 eV to phonons, so the emission peaks at 0.92 eV. By the forces that set off that motion, the phonons' mean energy is 19 meV, and so the Huang–Rhys factor is 16. That makes the band 0.18 eV wide at half its height in the cold, and 0.30 eV at 300 K. The two states' parabolas cross 0.68 eV up, which is the classical barrier to capture without light. Any error in HSE06's gap passes into these energies. Stiff modes rule the phonons' mean energy, so the Huang–Rhys factor is a lower bound. In our tests in GaN, this method's emission peaks were 0.15 to 0.9 eV too low.", "These further numbers aren't settled. At a charge of 0 the search for a trapped electron found one that is bound by 0.36 eV, but only 20% of it lies on its leading atom. The distortion that traps the electron costs 0.21 eV, so that its light would peak at 0.94 eV."]}, "run_times": {"this_property": ["Our DFT code, r²SCAN single point (8 atoms, 75 k-points): 8 s on 4 vCPUs (AMD EPYC).", "Our DFT code, HSE06 single point with band energies (8 atoms, 75 k-points, bands at 5 k-points): 66 s on 16 vCPUs (AMD EPYC).", "Our DFT code, r²SCAN single point with band energies (8 atoms, 5×5×5 k-mesh, bands at 4 k-points): 11 s on 4 vCPUs (AMD EPYC).", "Our DFT code, r²SCAN DFPT Γ-point phonons, permittivity and Born charges with their ground state (8 atoms, 147 k-points, 8×8×8 k-mesh for the density and further k-points of its own for the field's response): 7.6 min on 4 vCPUs (Intel Xeon Platinum 8259CL).", "pydefect, finite-size charge corrections, 18 runs: 2 to 3 s each on 4 vCPUs, summing to 46 s.", "Its runs, timed or not, include those on the perfect crystal, and any on an element, but not those behind its hull of competing phases."]}}